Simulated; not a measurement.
{"property": "capture of carriers at a defect's level", "host": "α-quartz SiO₂", "formula": "SiO2", "space_group": "P3_221", "defect": "an interstitial Na", "symbol": "Na_i", "level": "(0/-1)", "method": "Every value is calculated by DFT, and not measured, in our plane-wave PAW DFT code. Each is under its method's name: the screened hybrid HSE06; DD-r²SCAN, which is r²SCAN with a share of 1/ε∞ = 0.417 of unscreened exact exchange; the middle-range hybrid HISS; or plain r²SCAN, whose gap is too narrow. The cell has 144 sites, on r²SCAN's lattice, with one mean-value k-point and smooth cutoffs centred on 510 eV (HSE06 and HISS) and 540 eV (DD-r²SCAN and r²SCAN). Each charge's start came from a search of many sites, shapes and spins in r²SCAN and HSE06, on an earlier build. HSE06 relaxed those starts. To find two states that a downhill path joins, one charge's structure is then given the other charge and relaxed. Each method relaxed both states at those spins, and followed each along the line through the minima, with closed shells kept unpolarised. Lower electronic states were searched for at both minima's structures, and not at the other points. The points take a looser SCF tolerance than the default, which moved a test's energy by under 0.2 meV. Where the carrier leaves its orbital on the defect, the difference of the two curves is extended as a straight line. Levels have Kumagai and Oba's correction (Phys. Rev. B 89, 195205), and count from that method's own band edges. The ions beyond the cell are added, as a second vibration that a point charge displaces, to the relaxation energies, Huang–Rhys factors, light, barriers and cross-sections. Cross-sections follow Alkauskas, Yan and Van de Walle (Phys. Rev. B 90, 075202), on each method's anharmonic curves. All take HSE06's electron–phonon coupling with the bands within 26 meV of the edge, uncorrected for the cell's charge, and a point charge's Sommerfeld factor at HSE06's harmonic mean mass. That analysis is by our own code. There is no spin–orbit coupling, dispersion term, vibrational entropy or narrowing of the gap by vibrations.", "lab_check": {"result": "This kind missed most of the marks that were set before it was compared with measurements. Only its levels passed. The figures are HSE06's, mostly for Si, Ge and GaN, and no gate oxide or silicon nitride was checked.", "levels": "Passed in HSE06 and DD-r²SCAN, and missed in the other two. 55 of 57 were found, and missed by 0.13 eV on average (10% of the gap), and by up to 0.67. DD-r²SCAN's missed by 0.13, HISS's by 0.18 and r²SCAN's by 0.28. Differences within a host missed by 0.14 eV, which is 90% of their mean size, though those over 0.2 eV had the right sign in 93% of pairs. The only three in oxides (Ga₂O₃ and ZnO) were all about 0.4 eV too shallow (34 to 71% of their depth). HSE06's gaps of GaN and AlN are 8% too narrow, and the other hybrids' 5 to 16% too wide. Oxides' gaps may be further off.", "relaxation_energies": "Missed. 20 were too large by 0.17 eV on average (53% of the measured mean), as an offset and not a factor, and the other hybrids' were larger still. In GaN about 0.07 eV of that comes from how the measured ones are defined. Changes within a host were good to 28%, and those over 0.1 eV had the right sign in 96% of pairs. Ten phonon energies were 37% too low, largely as they leave out the ions beyond the cell.", "light": "Missed. All 16 energies were too low, by 0.45 eV on average (17%; DD-r²SCAN's missed by 12% and HISS's by 11%) and by up to 1.3 in ZnO, though changes over 0.2 eV within a host all had the right sign. Ten widths in GaN were within 11% on average, but their order was unreliable.", "cross_sections": "Missed badly. 30 of 44 got a value. The 16 that release under three times their relaxation energy were off by a median factor of 10, and by up to 10⁵. The other 14 were off by a median factor of about 6,000, and by up to 10¹⁰ or more, nearly all too low, as were all 7 at attractive centres.", "barriers": "Missed. The cross-sections' own had a value for only 11, which missed by 0.02 eV on average, or as much as their size. Of the 16 classical barriers on the curves, 8 were under 0.1 eV, and the rest were 0.12 to 2.3 eV. So a high barrier or a small cross-section here doesn't show that the real capture is slow."}, "known_error": "A random sample, of 69 levels of 25 defects, was repeated in HSE06 in a cell about twice as large, at one k-point. In gaps over 2 eV the levels moved by 0.3% of the gap on average, the relaxation energies by 1.5% of their mean and the barriers by 5% of theirs. In narrower gaps those were 1.3%, 7% and 27%, the last mostly in a few cases. Cross-sections typically moved under twofold, but at worst by over 10⁵ (in Ge). By the later, fuller set of those repeats, about one in nine distances between the minima, and one in seven Huang–Rhys factors, moved by 10% or more. Searching 26 crossings in all coordinates changed their barriers by about 20% of their mean, and lowered 5 by over 0.1 eV. In a small cell, VASP's HSE06 repeated 172 sums of the two relaxation energies to 0.3% of their mean in the wider gaps, and to 0.5% in the narrower. In one more it ended in another electronic state, and was 55% higher. A barrier that rests on an extended curve is rough. Searching 61 defects again, with three times the random moves, found a lower state at 7 of their 183 stable charges (4%).", "definitions": "Q is the mass-weighted distance along the straight line from the higher charge's minimum (x = 0) to the lower's (x = 1). A charge's relaxation energy is its energy at the other's structure above its own minimum. Its phonon energy is from the cell's curvature along Q about that minimum, and its Huang–Rhys factor counts the phonons in its relaxation. A barrier on the curves is the least classical energy at which the two states meet, with the carrier at its band's edge. Tunnelling or a crossing off the line can make a real activation energy far lower, and a repulsive centre's field adds to it. Marcus's is (released − λ)²/4λ, for the mean relaxation energy λ, where the two are within twofold. A capture is inverted if it releases more than the final charge's relaxation energy. Light's energies are vertical ones, between the level and that band's edge. They're given where they lie in the gap and both charges keep the carrier on the defect, and don't show that it glows. A width is at half height, for a Gaussian. It takes one vibration along the line for all those in the cell, and so is narrower than they would give wherever soft and stiff ones both take part. A cross-section is for direct capture by many phonons alone, into one final structure, and is the coefficient over √(3kT/m), with the density-of-states mass. It leaves out capture through excited or hydrogen-like states, other vibrations, Auger capture and light, so a real one can be far larger. The carrier is taken to be in its band, though many oxides trap holes by themselves. A host's atom between the sites, with an empty site beside it, has sometimes just swung aside by about 1 Å, with its bonds whole. A small v is a vacancy.", "notes_with_values_in_HSE06_unless_they_name_another_method": ["Some of these results are doubtful; see the notes after them."], "band_gap_eV": {"HSE06": 7.82, "DD-r²SCAN": 10.58, "HISS": 8.97, "r²SCAN": 6.61}, "level_above_valence_band_eV": {"HSE06": 6.5, "DD-r²SCAN": 8.63, "HISS": 7.44, "r²SCAN": 5.74}, "distance_between_the_minima_u½Å": {"HSE06": 7.15, "DD-r²SCAN": 7.14, "HISS": 7.37, "r²SCAN": 7.1}, "longest_move_of_an_atom_Å": {"HSE06": 1.06, "DD-r²SCAN": 1.07, "HISS": 1.07, "r²SCAN": 1.06}, "part_of_each_relaxation_energy_from_ions_beyond_the_cell_eV": 0.33, "states": [{"charge": 0, "net_spin_μB": 1, "structure_in_HSE06": "One Na lies between the sites, with 6 O at 2.18 to 2.42 Å and 2 Si at 2.71 to 2.75 Å.", "relaxation_energy_eV": {"HSE06": 3.47, "DD-r²SCAN": 3.73, "HISS": 3.76, "r²SCAN": 3.44}, "phonon_energy_meV": {"HSE06": 34, "DD-r²SCAN": 36, "HISS": 35, "r²SCAN": 34}, "Huang_Rhys_factor": {"HSE06": 94.0, "DD-r²SCAN": 97.0, "HISS": 100.0, "r²SCAN": 93.0}}, {"charge": -1, "net_spin_μB": 0, "structure_in_HSE06": "One O lies between the sites, with 2 Si at 1.67 to 1.79 Å and 1 Na at 2.24 Å. One Na lies between the sites, with 6 O at 2.23 to 2.38 Å and 3 Si at 2.76 to 2.85 Å. A 2-fold site of O is empty, 1.64 Å from the O and 2.90 Å from the Na. Those two atoms are 2.24 Å apart. Of the host's other atoms, these have drawn together: Si–Si from 3.06 to 2.56 Å and Si–Si from 3.06 to 2.57 Å.", "relaxation_is_a_rough_one_from_an_extended_curve_in": "r²SCAN", "relaxation_energy_eV": {"HSE06": 1.93, "DD-r²SCAN": 2.05, "HISS": 2.12, "r²SCAN": 1.67}, "phonon_energy_meV": {"HSE06": 50, "DD-r²SCAN": 52, "HISS": 50, "r²SCAN": 48}, "Huang_Rhys_factor": {"HSE06": 35.0, "DD-r²SCAN": 36.0, "HISS": 38.0, "r²SCAN": 30.0}}], "electron_capture": {"reaction": "Na_i(0) + e⁻ → Na_i(-1)", "centre": "neutral", "energy_released_eV": {"HSE06": 1.32, "DD-r²SCAN": 1.95, "HISS": 1.53, "r²SCAN": 0.87}, "barrier_on_the_curves_eV": {"DD-r²SCAN": 0.0}, "Marcus's_barrier_eV": {"HSE06": 0.18, "DD-r²SCAN": 0.08, "HISS": 0.17}, "absorbed_light_that_frees_the_carrier_eV": {"HSE06": 4.79, "DD-r²SCAN": 5.68, "HISS": 5.29, "r²SCAN": 4.31}, "doubts_on_the_cross_section": "A value over 8.7e-14 cm² passes what s-wave scattering allows at 300 K, so it only shows that the capture is very fast.", "direct_multiphonon_cross_section_at_300_K_cm²": {"HSE06": 3.3e-15, "DD-r²SCAN": 8e-13, "HISS": 1.3e-14, "r²SCAN": 9.1e-18}, "its_range_among_the_hybrids_in_decades": 2.4, "in_HSE06": {"coupling_eV_per_u½Å": 0.094, "coupling_taken_at": "Na_i(-1)", "Sommerfeld_factor_at_300_K": 1.0, "coefficient_at_300_K_cm³_per_s": 5.6e-08, "cross_section_cm²": {"150 K": 2.3e-16, "450 K": 1.1e-14}, "its_activation_energy_near_300_K_eV": 0.08}}, "hole_capture": {"reaction": "Na_i(-1) + h⁺ → Na_i(0)", "centre": "attractive", "energy_released_eV": {"HSE06": 6.5, "DD-r²SCAN": 8.63, "HISS": 7.44, "r²SCAN": 5.74}, "barrier_on_the_curves_eV": {"HSE06": "not found, as too few points count", "DD-r²SCAN": "over 2.5", "HISS": "over 2.5"}, "Marcus's_barrier_eV": {"HSE06": 1.33, "DD-r²SCAN": "over 2.5", "HISS": 1.72}, "emitted_light_eV": {"HSE06": 3.03, "DD-r²SCAN": 4.9, "HISS": 3.68, "r²SCAN": 2.3}, "its_width_at_0_K_eV": {"HSE06": 0.62, "DD-r²SCAN": 0.62, "HISS": 0.63, "r²SCAN": 0.61}, "doubts_on_the_cross_section": "An attractive centre often captures much faster through its hydrogen-like states.", "direct_multiphonon_cross_section_at_300_K_cm²": {"DD-r²SCAN": "under 1e-24", "HISS": "under 1e-24", "r²SCAN": 1.2e-20}, "in_HSE06": {"coupling_eV_per_u½Å": 0.038, "coupling_taken_at": "Na_i(0)", "Sommerfeld_factor_at_300_K": 63.0}}, "agreement_between_methods": {"the_level_lies": {"in the gap's upper half": "HSE06, DD-r²SCAN, HISS and r²SCAN"}, "the_lower_barrier_on_the_curves_is": {"the electron's": "DD-r²SCAN, HISS and r²SCAN"}, "the_electron's_capture_is": {"not inverted": "HSE06, DD-r²SCAN, HISS and r²SCAN"}, "the_hole's_capture_is": {"inverted": "HSE06, DD-r²SCAN, HISS and r²SCAN"}, "range_of_λ_among_the_hybrids_as_percent_of_its_mean": 8}, "atoms_in_HSE06": {"orbital_that_takes_the_carrier": "By Löwdin's projections at x = 0.44 and one k-point, which can make like atoms differ, it has 55% on Si1 (mostly p), 13% on O1 (mostly p) and 7% on O2 (mostly p), and 3% on the half of the atoms that is furthest from the defect.", "bonds_and_near_distances_that_change_most_Å_from_0_to_-1": ["O1–Si2 3.131 → 1.790", "O1–Si1 1.761 → 2.515", "Si1–Si3 2.991 → 2.564", "Si2–Si3 2.954 → 2.566", "O1–Na1 2.417 → 2.241", "Si2–O4 1.596 → 1.708"], "columns": "atom | place at x = 0, in Å from the defect's middle | move to x = 1, in Å | moments at x = 0 and 1, in μB | Bader charges likewise", "nearest_atoms": ["Na1 | 0.00 0.00 0.00 | -0.09 -0.04 -0.04 | 0.01 0.00 | 0.88 0.88", "O1 | 2.35 -0.51 0.24 | -0.63 -0.31 0.79 | 0.13 0.00 | -1.68 -1.66", "Si1 | 2.34 0.28 -1.33 | 0.12 -0.19 0.14 | 0.54 0.00 | 2.61 1.93", "Si2 | 0.83 -2.21 2.39 | 0.23 0.13 -0.26 | 0.00 0.00 | 3.35 3.34", "Si3 | 3.17 -1.83 0.62 | -0.12 0.13 -0.07 | 0.03 0.00 | 3.34 3.16", "O2 | 2.68 0.93 -2.85 | 0.41 -0.15 0.29 | 0.12 0.00 | -1.68 -1.68", "O3 | 3.32 -2.86 -0.61 | -0.04 0.08 -0.10 | 0.01 0.00 | -1.68 -1.68", "O4 | 0.35 -3.54 3.13 | 0.13 0.10 -0.14 | 0.00 0.00 | -1.68 -1.67"]}, "curves_in_HSE06": {"columns": "x | Q in u½Å | the cell's energy in eV above its own minimum, of Na_i(0) | of Na_i(-1). Brackets mark a point that the curve leaves out, as one charge's electrons are changing their state there or before it, and a dash one that wasn't obtained.", "points": ["-0.56 | -3.99 | 2.560 | (4.428)", "-0.41 | -2.91 | 1.391 | (3.314)", "-0.27 | -1.94 | 0.610 | (2.517)", "-0.15 | -1.04 | 0.169 | (1.984)", "0.00 | 0.00 | 0.000 | 1.602", "0.11 | 0.79 | 0.086 | 1.437", "0.22 | 1.59 | 0.312 | 1.329", "0.33 | 2.38 | 0.634 | 1.229", "0.44 | 3.18 | 1.006 | 1.097", "0.56 | 3.97 | 1.397 | 0.909", "0.67 | 4.76 | 1.785 | 0.663", "0.78 | 5.56 | 2.176 | 0.381", "0.89 | 6.35 | 2.601 | 0.123", "1.00 | 7.15 | 3.141 | 0.000", "1.13 | 8.06 | 4.109 | 0.277", "1.18 | 8.44 | 4.714 | 0.632", "1.25 | 8.95 | 5.813 | 1.450", "1.32 | 9.41 | (7.217) | 2.663"]}, "host_crystal": {"primitive_cell_Å": ["4.9192 0.0000 0.0000", "-2.4596 4.2602 0.0000", "0.0000 0.0000 5.4160"], "supercell_matrix": [[-2, 1, 0], [-2, -3, 0], [2, 1, 2]], "nearest_image_Å": 13, "means_over_directions_in_r²SCAN": {"optical_permittivity": 2.4, "static_permittivity": 4.5, "mean_longitudinal_optical_phonon_meV": 124}, "masses_of_one_band_and_valley_in_HSE06": {"electron": {"density_of_states": 0.49, "harmonic_mean": 0.49}, "hole": {"density_of_states": 4.2, "harmonic_mean": 3.0}}}, "notes_on_the_results": {"notes_with_values_in_HSE06_unless_they_name_another_method": ["Na_i(0) is never the lowest charge (a negative U), by at least 0.62 eV: +1 and -1 are equal at 6.78 eV from the valence band's edge.", "This Na_i(-1) lies 0.34 eV above the lowest that was found at that charge, and so is metastable. The level between the two charges' lowest states is at 6.16 eV from the valence band's edge.", "In HSE06, DD-r²SCAN, HISS and r²SCAN an atom moves by over 0.6 Å, so one straight vibration describes the change only roughly.", "A level that involves a strongly relaxed state can depend on the cell. "]}, "run_times": ["HSE06 relaxation and search for lower electronic states in our DFT code, 4 runs (145 atoms): 19 to 27 s each on one H100.", "HSE06 in our DFT code: both charges' relaxations, the points of both curves, and the searches for lower electronic states (145 atoms): 152 s on one H100.", "HSE06 relaxation of the perfect supercell, and band edges in the primitive cell, in our DFT code (144 atoms): 15 s on one H200.", "HSE06 electron–phonon couplings with the band edges in our DFT code (145 atoms): 108 s on one H100.", "DD-r²SCAN in our DFT code: both charges' relaxations, the points of both curves, and the searches for lower electronic states (145 atoms): 223 s on one H100.", "DD-r²SCAN relaxation of the perfect supercell, and band edges in the primitive cell, in our DFT code (144 atoms): 14 s on one H200.", "HISS in our DFT code: both charges' relaxations, the points of both curves, and the searches for lower electronic states (145 atoms): 227 s on one H100.", "HISS relaxation of the perfect supercell, and band edges in the primitive cell, in our DFT code (144 atoms): 24 s on one H200.", "r²SCAN in our DFT code: both charges' relaxations, the points of both curves, and the searches for lower electronic states (145 atoms): 938 s on 32 vCPUs (Intel Xeon).", "r²SCAN relaxation of the perfect supercell, and band edges in the primitive cell, in our DFT code (144 atoms): 10 s on 32 vCPUs (AMD EPYC)."]}